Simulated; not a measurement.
{"formula": "TlIn2SnBr5", "space_group": "Cmc2_1", "property": "Bader charges", "method": {"name": "r²SCAN+rVV10, with Bader's analysis of the density", "program": "our DFT code", "known_error": "In our tests on over 100 crystals, our DFT code's and VASP's mean charges of an element differed by 0.01 e in the median, and by about 0.3 e at most, in perchlorates, where our DFT code's match a calculation with all the electrons."}, "notes": ["Sites are numbered by element in the order of the structure's list, and are given only where an element's atoms differ by 0.05 e or more.", "A Bader charge is not an oxidation state: in a salt it's usually smaller, and in an alloy it also counts how the atoms share the space.", "Our own script averages the atoms' charges, and gives any maximum of the density on a bond between two like atoms of a non-metal or metalloid to those atoms.", "The values leave out spin–orbit coupling.", "The remaining notes are on the crystal's structure and ground state.", "Without spin–orbit coupling, the gap in r²SCAN+rVV10 of a halide of Tl or Pb is typically about 10% too narrow.", "With spin–orbit coupling a gap in r²SCAN+rVV10 is usually too narrow, so it needn't be nearer the real one than the gap without."], "caution": "The crystal's structure or ground state is in some doubt; see the notes after the results.", "structure": {"cell": {"a": 4.241, "b": 19.153, "c": 16.066}, "sites": [["Tl", "4a", 0, 0.0536, 0], ["In", "4a", 0, 0.3609, 0.1697], ["In", "4a", 0, 0.4326, 0.7896], ["Sn", "4a", 0, 0.2546, 0.4041], ["Br", "4a", 0, 0.0184, 0.6808], ["Br", "4a", 0, 0.1074, 0.4413], ["Br", "4a", 0, 0.2219, 0.0301], ["Br", "4a", 0, 0.2523, 0.7698], ["Br", "4a", 0, 0.4124, 0.3607]], "relaxed_in": "r²SCAN+rVV10", "starting_structure": "a calculated one from the Alexandria database"}, "values": {"mean_charges_e": {"Tl": 0.66, "In": 0.73, "Sn": 1.18, "Br": -0.66}, "charges_of_unlike_sites_e": {"Br1": -0.69, "Br2": -0.66, "Br3": -0.63, "Br4": -0.66, "Br5": -0.65}, "mean_basin_volumes_Å3": {"Tl": 34.6, "In": 32.6, "Sn": 23.6, "Br": 38.8}}, "ground_state": {"method": "r²SCAN+rVV10", "program": "our DFT code", "energy_above_hull_meV_per_atom": 98, "magnetic_order": "none"}, "notes_on_the_results": {"notes": ["The basins leave out 3% of the cell, where the density is under 0.001 electrons per bohr³.", "The remaining notes are on the crystal's structure and ground state.", "The crystal's relaxation moved far from the starting structure."]}, "run_times": {"this_property": ["Our DFT code, r²SCAN+rVV10 single point with Bader charges (18 atoms, 80 k-points): 36 s on 16 vCPUs (Intel Xeon)."]}}